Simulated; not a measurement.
{"formula": "Tl2Np2PuS6", "space_group": "C2/m", "property": "orbital make-up of the electronic states", "method": {"name": "r²SCAN+rVV10, with Löwdin's projections of the states", "program": "our DFT code", "known_error": "In our tests on 61 crystals, our DFT code and VASP agreed within 0.05 eV on a centre and 1 point on a share nine times in ten, but another choice of orbitals often changes a share by 10 to 60% of itself, and typically moves a centre by 0.1 eV, or by 0.3 for an early metal's d and 0.7 for a metal's p."}, "notes": ["Our DFT code projects the states on free atoms' orbitals, made orthogonal by Löwdin's method, and our own script averages over energy, so counts and shares are approximate.", "A shell's centre is the mean energy of the middle 80% of its filled states, over all its element's atoms, and its marks are the means around their 10% and 90% points. Its count includes its share of the bonds, so a formally empty shell has one too.", "In reality the 5f states of Np and Pu are much changed by spin–orbit coupling and by correlation, which are left out, so their figures are only a rough guide.", "Densities of states are of both spins, and are converged to about 5%, except beside narrow peaks and in dips. Those at the Fermi level are averaged over about 0.1 eV, so beside a steep edge they take in its tail.", "The rest of the states lies in shells that aren't named, such as most elements' outer s, or in no orbital, as between the atoms. Most metals' empty p shells aren't projected on, so their neighbours' counts and shares take in part of that weight.", "The d shells of Np and Pu are wide enough to take in part of the neighbours' states, so their weight in the filled states and at the Fermi level can be too high.", "These states are calculated without spin–orbit coupling, which would split Tl 6p.", "The remaining notes are on the crystal's structure and ground state.", "A partly filled 5f shell has several states in r²SCAN, and a calculation can end in one that is up to 0.1 eV per atom above the lowest, with another gap and another ranking of the magnetic orders.", "The ground state's moments on neptunium and plutonium are the spins alone, without the orbital moments that spin–orbit coupling brings. The real moments on neptunium and plutonium, and their order, may be quite different, or they may vanish.", "r²SCAN+rVV10 can give a metal moments that are too large, or that the real one lacks, and can choose the wrong order."], "caution": "The crystal's structure or ground state is in some doubt; see the notes after the results.", "values": {"filled_shells": {"Tl 6s": {"electrons_per_atom": 1.9, "centre_eV": -4.82, "lower_mark_eV": -6.3, "upper_mark_eV": -1.8}, "Tl 6p": {"electrons_per_atom": 0.8, "centre_eV": null, "lower_mark_eV": null, "upper_mark_eV": -2.2}, "Np 6d": {"electrons_per_atom": 2.0, "centre_eV": null, "lower_mark_eV": null, "upper_mark_eV": -2.0}, "Np 5f": {"electrons_per_atom": 4.1, "centre_eV": -0.8, "lower_mark_eV": -2.4, "upper_mark_eV": -0.3}, "Pu 6d": {"electrons_per_atom": 2.2, "centre_eV": null, "lower_mark_eV": null, "upper_mark_eV": -2.0}, "Pu 5f": {"electrons_per_atom": 5.2, "centre_eV": -1.41, "lower_mark_eV": -2.7, "upper_mark_eV": -0.4}, "S 3p": {"electrons_per_atom": 4.5, "centre_eV": -2.98, "lower_mark_eV": -4.3, "upper_mark_eV": -1.9}}, "states_at_the_fermi_level_per_eV_per_atom": 0.24, "mean_states_per_eV_per_atom_in_ranges_from_the_fermi_level": {"−1.5 to 0 eV": 0.7, "−0.3 to 0 eV": 0.55, "0 to 0.3 eV": 0.3, "0 to 1.5 eV": 0.44}, "shares_at_the_fermi_level_percent": {"Np 5f": 43, "Pu 5f": 34, "S 3p": 15, "Np 6d": 4, "Pu 6d": 1, "Tl 6p": 1, "the rest": 2}, "states_at_the_fermi_level_per_eV_per_atom_of_its_element": {"Tl 6s": 0.002, "Tl 6p": 0.012, "Np 6d": 0.057, "Np 5f": 0.57, "Pu 6d": 0.037, "Pu 5f": 0.91, "S 3p": 0.065}}, "structure": {"cell": {"a": 7.035, "b": 12.184, "c": 7.742, "beta": 107.62}, "sites": [["Tl", "4g", 0, 0.1677, 0], ["Np", "4h", 0, 0.3341, 0.5], ["Pu", "2c", 0, 0, 0.5], ["S", "4i", 0.2628, 0, 0.3017], ["S", "8j", 0.2309, 0.1665, 0.6973]], "relaxed_in": "r²SCAN+rVV10", "starting_structure": "a calculated one from the Alexandria database"}, "ground_state": {"method": "r²SCAN+rVV10", "program": "our DFT code", "energy_above_hull_meV_per_atom": 59, "magnetic_order": "antiferromagnetic"}, "notes_on_the_results": {"notes": ["Part of Tl 6p lies far down, among the s bands, which pull its lower mark down to −12.5 eV, and can pull its centre too, which comes out at −4.65 eV, so neither is given as a value.", "Part of Np 6d lies far down, among the s bands, which pull its lower mark down to −12.7 eV, and can pull its centre too, which comes out at −4.68 eV, so neither is given as a value.", "Part of Pu 6d lies far down, among the s bands, which pull its lower mark down to −12.8 eV, and can pull its centre too, which comes out at −5.10 eV, so neither is given as a value.", "Energies are from the Fermi level, and states are counted down to −12 eV, or −17 for Tl 6s, Tl 6p, Np 6d, Pu 6d and S 3p. A shell may have gaps between its marks, so its centre is a mean and needn't be a level. Weight in a distant band can pull a mark far out, and the centre too.", "Within 1.5 eV of the Fermi level the density of states, per eV and atom and averaged over about 0.1 eV, is highest (2.03) at −0.70 eV. It stays above half of that from −0.83 to −0.58 eV. Unaveraged, it is under 0.002, as in a gap or a very light band, from about +0.77 to +1.22 eV.", "The remaining notes are on the crystal's structure and ground state.", "In its magnetic order, a distortion shifts atoms by up to 0.01 Å, which is averaged out in the structure that is given.", "r²SCAN puts the filled 5f levels of neptunium and plutonium too high and the empty ones too low, which can close a gap.", "Spin–orbit coupling takes the ground state's density of states at the Fermi level from 0.24 to 0.49 per eV per atom."]}, "run_times": {"this_property": ["Our DFT code, r²SCAN+rVV10 single point with density of states, with its SCF unconverged, 2 runs (22 atoms, 605-point k-mesh for the density of states, spin-polarised): 9.0 min (108 k-points) and 20 min (324 k-points) on 16 vCPUs (Intel Xeon).", "Our DFT code, r²SCAN+rVV10 single point with density of states, 2 runs (22 atoms, 605-point k-mesh for the density of states, spin-polarised): 16 min (108 k-points) and 50 min (324 k-points) on 32 vCPUs (Intel Xeon).", "Together these used 43 vCPU-hours."]}}